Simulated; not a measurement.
{"formula": "Na5AtBr4", "space_group": "C2/m", "property": "electric field gradients and quadrupole couplings", "method": {"name": "r²SCAN+rVV10", "program": "dft", "known_error": "In our tests on 74 crystals, 83 quadrupole couplings of various elements lay typically 10% from the measured ones, and within 25% four times in five, though small ones can be far off."}, "notes": ["The gradients are for atoms at rest. Vzz is the tensor's principal value of largest size. A coupling is the size of eQVzz/h, for the isotope's tabulated quadrupole moment Q (Stone, IAEA, INDC(NDS)-0833, 2021). A site's number counts its element's sites in the structure's order.", "Spin–orbit coupling is left out, which can move the gradients at and beside At. In our tests it moved some heavy elements' by next to nothing, and Bi's in Bi₂Se₃ by over half.", "We haven't compared a gradient at At with measurement, so the known error doesn't cover it.", "The remaining notes are on the crystal's structure and ground state.", "Nearly all the compounds of At from which the hull is built are copies of like elements' compounds, so a missing competing phase is likelier than usual.", "Spin–orbit coupling, left out unless a result names it, is strong in At. In our r²SCAN tests it raised four astatides' formation energies by 0.2 eV per At atom, lowered KAtF₄'s by as much, and narrowed the astatides' gaps by up to 0.9 eV.", "The gap in r²SCAN+rVV10 is typically 20 to 30% too narrow, by our tests.", "With spin–orbit coupling a gap in r²SCAN+rVV10 is usually too narrow, so it needn't be nearer the real one than the gap without."], "values": {"sites": {"Na1": {"Vzz_1e21_V_per_m2": 0.054, "asymmetry": 0.08, "isotope": "23Na", "quadrupole_coupling_size_MHz": 0.136, "highest_NQR_line_MHz": 0.068}, "Na2": {"Vzz_1e21_V_per_m2": -0.3, "asymmetry": 0.2, "isotope": "23Na", "quadrupole_coupling_size_MHz": 0.743, "highest_NQR_line_MHz": 0.374}, "Na3": {"Vzz_1e21_V_per_m2": 0.35, "asymmetry": 0.02, "isotope": "23Na", "quadrupole_coupling_size_MHz": 0.884, "highest_NQR_line_MHz": 0.442}, "At": {"Vzz_1e21_V_per_m2": -11.5, "asymmetry": 0.69}, "Br1": {"Vzz_1e21_V_per_m2": -2.25, "asymmetry": 0.05, "Vzz_axis": "at 59° to its shortest bond (to Na)", "isotope": "79Br", "quadrupole_coupling_size_MHz": 16.8, "highest_NQR_line_MHz": 8.4}, "Br2": {"Vzz_1e21_V_per_m2": -2.07, "asymmetry": 0.4, "Vzz_axis": "at 49° to its shortest bond (to Na)", "isotope": "79Br", "quadrupole_coupling_size_MHz": 15.4, "highest_NQR_line_MHz": 7.93}}}, "structure": {"cell": {"a": 14.153, "b": 4.281, "c": 10.486, "beta": 119.34}, "sites": [["Na", "2a", 0, 0, 0], ["Na", "4i", 0.2059, 0, 0.8152], ["Na", "4i", 0.3899, 0, 0.612], ["At", "2c", 0, 0, 0.5], ["Br", "4i", 0.2006, 0, 0.2927], ["Br", "4i", 0.4014, 0, 0.0969]], "relaxed_in": "r²SCAN+rVV10", "starting_structure": "a guess, made by putting other elements into another crystal's structure, with its cell estimated from like compounds, by learned potentials and a fit to DFT's volumes"}, "ground_state": {"method": "r²SCAN+rVV10", "program": "dft", "energy_above_hull_meV_per_atom": 17, "magnetic_order": "none"}, "notes_on_the_results": {"notes": ["By Löwdin's projections, Br1's p orbital along the axis of Vzz holds 1.92 electrons, and the two across it 1.91 each on average; Br2's p orbital along the axis of Vzz holds 1.92 electrons, and the two across it 1.91 each on average. These counts move charge from anions to cations, so they compare only between sites with like neighbours, and to about 0.03 electron. In our tests an imbalance of under 0.2 electron followed the gradient poorly."]}, "run_times": {"this_property": ["r²SCAN+rVV10 single point with electric field gradients (10 atoms, 144 k-points): 8 s on 16 vCPUs (Intel Xeon).", "r²SCAN+rVV10 single point (10 atoms, 144 k-points): 5 s on 16 vCPUs (AMD EPYC).", "Together these used 3.5 vCPU-minutes."]}}